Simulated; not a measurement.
{"formula": "ThNi2P2", "space_group": "P4/nmm", "property": "Bader charges", "method": {"name": "r²SCAN, with Bader's analysis of the density", "program": "our DFT code", "known_error": "In our tests on over 100 crystals, our DFT code's and VASP's mean charges of an element differed by 0.01 e in the median, and by about 0.3 e at most, in perchlorates, where our DFT code's match a calculation with all the electrons."}, "notes": ["Sites are numbered by element in the order of the structure's list, and are given only where an element's atoms differ by 0.05 e or more.", "A Bader charge is not an oxidation state: in a salt it's usually smaller, and in an alloy it also counts how the atoms share the space.", "Our own script averages the atoms' charges, and gives any maximum of the density on a bond between two like atoms of a non-metal or metalloid to those atoms.", "Electrons between the atoms, as in an electride, count as an atom's unless the density has a maximum there.", "The values leave out spin–orbit coupling.", "The remaining notes are on the crystal's structure and ground state.", "A real form can lie above another if it is made at high pressure or temperature. DFT can also misrank two forms, as r²SCAN puts rutile above anatase, and hcp Co above bcc."], "caution": "The crystal's structure or ground state is in some doubt; see the notes after the results.", "structure": {"origin_choice": 2, "cell": {"a": 4.107, "c": 8.958}, "sites": [["Th", "2c", 0.25, 0.25, 0.2467], ["Ni", "2a", 0.75, 0.25, 0], ["Ni", "2c", 0.25, 0.25, 0.6105], ["P", "2b", 0.75, 0.25, 0.5], ["P", "2c", 0.25, 0.25, 0.8725]], "relaxed_in": "r²SCAN", "starting_structure": "a calculated one from the Materials Project"}, "values": {"mean_charges_e": {"Th": 1.9, "Ni": -0.12, "P": -0.83}, "charges_of_unlike_sites_e": {"P1": -0.66, "P2": -0.99}, "mean_basin_volumes_Å3": {"Th": 19.7, "Ni": 11.6, "P": 16.3}}, "ground_state": {"method": "r²SCAN", "program": "our DFT code", "energy_above_hull_meV_per_atom": 44, "magnetic_order": "none"}, "notes_on_the_results": {"notes": ["The remaining notes are on the crystal's structure and ground state.", "The crystal lies 44 meV per atom above another structure of this formula, one from the Materials Project in space group Pnma."]}, "run_times": {"this_property": ["Our DFT code, r²SCAN single point with Bader charges (10 atoms, 576 k-points): 33 s on 4 vCPUs (AMD EPYC)."]}}